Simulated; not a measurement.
{"formula": "MgTiF5", "space_group": "C2/c", "property": "band gap", "method": {"name": "HSE06, without phonons or spin–orbit coupling", "program": "dft", "known_error": "In our tests on 44 magnetic insulators of 3d metals, HSE06 missed the measured gap, mostly an edge of absorption, by 0.7 eV on average, and was usually too wide."}, "notes": ["Excitations within a partly filled d shell can absorb light far below this gap.", "Coordinates of k are in the reciprocal axes of the conventional cell.", "The remaining notes are on the crystal's structure and ground state.", "r²SCAN+U can choose the wrong magnetic order, or give one to a crystal that really has none.", "A U can give moments to a compound with one d electron that really has none, as it does the metal SrVO₃, and VO₂, whose ions really pair."], "caution": "The crystal's structure or ground state is in some doubt; see the notes after the results.", "structure": {"cell": {"a": 8.509, "b": 6.25, "c": 7.399, "beta": 115.95}, "sites": [["Mg", "4e", 0, 0.4729, 0.25], ["Ti", "4a", 0, 0, 0], ["F", "4e", 0, 0.1369, 0.25], ["F", "8f", 0.0202, 0.3094, 0.9509], ["F", "8f", 0.2466, 0.0364, 0.6354]], "relaxed_in": "r²SCAN+U (U = 1.4 eV on Ti)", "starting_structure": "a calculated one from the Alexandria database"}, "values": {"band_gap_eV": 3.56, "gap_type": "indirect", "valence_top_at": "zone-boundary point k = (0.5, 0.5, −0.5)", "conduction_bottom_at": "zone-boundary point k = (1, 0, 0)", "least_direct_gap_eV": 3.61, "least_direct_gap_at": "zone-boundary point k = (1, 0, 0)", "sizes_of_the_largest_moments_within_atomic_spheres_μB": {"Ti": 0.69}}, "ground_state": {"method": "r²SCAN+U", "program": "dft", "energy_above_hull_meV_per_atom": 41, "band_gap_eV": 2.3, "magnetic_order": "antiferromagnetic", "kind_of_order_is_decided_in_this_method": false}, "notes_on_the_results": {"notes": ["The remaining notes are on the crystal's structure and ground state.", "The magnetic order is undecided, since the lowest states are too close to rank with confidence.", "The gap depends on the order: in r²SCAN+U and on the same k-points, another state, with a net moment of 1.0 μB per formula unit, has a gap that is 0.20 eV narrower."]}, "run_times": {"this_property": ["HSE06 single point with band energies (14 atoms, 45 k-points, bands at 7 k-points, spin-polarised): 42 s on 16 vCPUs (AMD EPYC)."]}}